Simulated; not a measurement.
{"formula": "Y3Co3Si7", "space_group": "Amm2", "property": "electric field gradients and quadrupole couplings", "method": {"name": "r²SCAN", "program": "dft", "known_error": "In our tests on 74 crystals, 83 quadrupole couplings of various elements lay typically 10% from the measured ones, and within 25% four times in five, though small ones can be far off."}, "notes": ["The remaining notes are on the crystal's structure and ground state.", "r²SCAN puts the magnetic metals Cr, Fe and Co too low in energy beside many of their compounds, so one that has been made can seem unstable, most of all where that element is among its competing phases."], "caution": "Some of these results are doubtful; see the notes after them.", "structure": {"cell": {"a": 4.023, "b": 3.981, "c": 25.696}, "sites": [["Y", "2a", 0, 0, 0], ["Y", "2a", 0, 0, 0.3686], ["Y", "2b", 0.5, 0, 0.6833], ["Co", "2a", 0, 0, 0.1323], ["Co", "2b", 0.5, 0, 0.5453], ["Co", "2b", 0.5, 0, 0.8165], ["Si", "2a", 0, 0, 0.2156], ["Si", "2a", 0, 0, 0.5895], ["Si", "2a", 0, 0, 0.7774], ["Si", "2b", 0.5, 0, 0.0897], ["Si", "2b", 0.5, 0, 0.2771], ["Si", "2b", 0.5, 0, 0.4594], ["Si", "2b", 0.5, 0, 0.9046]], "relaxed_in": "r²SCAN", "starting_structure": "a calculated one, made by putting other elements into a structure from the Materials Project or the Crystallography Open Database and relaxing it with the learned potential PET-OMat"}, "values": {"sites": null}, "ground_state": {"method": "r²SCAN", "program": "dft", "energy_above_hull_meV_per_atom": 10, "magnetic_order": "none"}, "notes_on_the_results": {"notes": ["The gradients are for atoms at rest. Vzz is the tensor's principal value of largest size, in 10²¹ V/m², and η its asymmetry. C_Q is the size of eQVzz/h, for ⁵⁹Co, which has spin 7/2 and Q = +420 mb (Stone, IAEA, INDC(NDS)-0833, 2021). A site's number counts its element's sites in the structure's order. None is given as a value, since a gradient at Co didn't settle.", "At Co1, Vzz = −0.41 along b and η = 0.63, so ⁵⁹Co has C_Q = 4.16 MHz and its highest NQR line at 0.854 MHz. A coarser mesh of k-points changes it by 15%.", "The gradient at Co2 didn't settle, since its Vzz of about −0.28 changes by 0.09 on a coarser mesh of k-points.", "At Co3, Vzz = −1.20 along c (towards a neighbouring Si) and η = 0.87, so ⁵⁹Co has C_Q = 12.2 MHz and its highest NQR line at 2.40 MHz.", "By Löwdin's projections, Co1's d orbitals hold 8.10 electrons, and dxy + dx²−y² − (dxz + dyz)/2 − dz² is −0.01, with z along the axis of Vzz; Co3's d orbitals hold 8.10 electrons, and dxy + dx²−y² − (dxz + dyz)/2 − dz² is −0.05, with z along the axis of Vzz. These counts move charge from anions to cations, so they compare only between sites with like neighbours, and to about 0.03 electron. A positive imbalance makes Vzz more positive, but uneven p orbitals, which aren't counted, often outweigh it.", "Vzz at other sites: Y1 +2.93, Y2 +2.14, Y3 +4.29, Si1 −3.60, Si2 −1.87 (with η = 0.81, so of unsure sign), Si3 +5.22, Si4 −1.82, Si5 +5.75, Si6 +2.75, Si7 +2.63.", "At another element's site that isn't called unsure, a coarser mesh of k-points may change the gradient by up to a quarter, or by 0.04 × 10²¹ V/m² where it is small."]}, "run_times": {"this_property": ["r²SCAN single point with electric field gradients, 2 runs (13 atoms): 17 s (560 k-points) and 25 s (960 k-points) on 16 vCPUs (AMD EPYC).", "r²SCAN single point (13 atoms, 560 k-points): 22 s on 16 vCPUs (AMD EPYC).", "Together these used 17 vCPU-minutes."]}}